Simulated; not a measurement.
{"formula": "ScFeRh14", "space_group": "P4/mmm", "property": "relaxed structure and formation energy", "method": {"name": "r²SCAN", "program": "dft", "known_error": "On magnetic metals in our tests, it missed measured formation enthalpies by 0.08 eV per atom and volumes by 2% on average. Its competing phases and elements may have used any of our builds. Put on one zero, their energies agreed within 0.13 meV per atom in nine of ten, but about one magnetic run in fifty ended in another state."}, "notes": ["A learned potential took the relaxation's first steps, and DFT finished it. No distortion of lower symmetry was looked for, except any that an order of spins or orbitals brings, so the crystal may be unstable against one.", "The hull is built from a list of measured and predicted phases of these elements, in the same method. Most of those were relaxed by a learned potential and then loosely by DFT, which in a few left the potential's cell as it was.", "In our tests the cohesive energies of 22 transition metals missed by 0.4 eV per atom on average, and a compound carries its elements' errors in proportion.", "The states at the Fermi level are averaged over about 0.1 eV.", "A label such as Rh1 counts that element's sites, in the structure's order.", "The formation energy is relative to hcp Sc (ferromagnetic in r²SCAN, unlike the real metal; the moments lower that metal by about 40 meV per Sc atom), ferromagnetic bcc Fe and fcc Rh.", "Our list of phases has no other structure of this formula, so none was compared.", "r²SCAN puts the magnetic metals Cr, Fe and Co too low in energy beside many of their compounds, so one that has been made can seem unstable, most of all where that element is among its competing phases. In our tests, the formation energies of CoSb, Co₂P, Zr₂Co, HfCo₂, FeGe, FeSi and Cr₃Si lay about 0.1 to 0.2 eV per atom above measured ones, but those of Pt's alloys with Cr or Fe (CrPt₃, FePt, FePt₃ and Fe₃Pt) lay about as far below.", "r²SCAN can give a metal moments that are too large, or that the real one lacks, and can choose the wrong order."], "values": {"formation_energy_eV_per_atom": -0.169, "energy_above_hull_meV_per_atom": 45, "cohesive_energy_eV_per_atom": 5.47, "band_gap_eV": 0.0, "states_at_fermi_level_per_eV_per_atom": 1.08, "unenhanced_sommerfeld_coefficient_mJ_per_K2_per_mol_of_atoms": 2.54, "density_g_per_cm3": 11.48, "volume_Å3_per_atom": 13.94, "magnetic_order": "antiferromagnetic", "kind_of_order_is_decided_in_this_method": true, "net_moment_μB_per_formula_unit": 0.0, "dimensions_of_bonding": 3, "is_polar": false, "nearest_neighbours_Å": {"Rh–Rh": 2.66, "Fe–Rh": 2.69, "Sc–Rh": 2.69}, "neighbours": {"Sc": "12 Rh (4 at 2.69 and 8 at 2.74 Å) [cuboctahedron]", "Fe": "12 Rh (4 at 2.69 and 8 at 2.71 Å) [cuboctahedron]", "Rh1, Rh2 and Rh3": "12 Rh at 2.67 to 2.70 Å [cuboctahedron]", "Rh4": "2 Sc at 2.69 Å, 2 Fe at 2.69 Å and 8 Rh at 2.73 Å [cuboctahedron]", "Rh5": "10 Rh at 2.66 to 2.73 Å, 1 Fe at 2.71 Å and 1 Sc at 2.74 Å [cuboctahedron]"}, "shortest_distances_of_other_pairs_Å": {"Sc–Fe": 3.81}, "lowest_mixture_of_other_formulas": [{"formula": "FeRh7", "space_group": "Fm-3m", "share_of_atoms": 0.5, "formation_energy_eV_per_atom": -0.065, "structure_is_from": "Alexandria"}, {"formula": "ScRh7", "space_group": "Fm-3m", "share_of_atoms": 0.5, "formation_energy_eV_per_atom": -0.364, "structure_is_from": "Alexandria"}], "energy_above_that_mixture_meV_per_atom": 45}, "structure": {"cell": {"a": 5.386, "c": 7.687}, "sites": [["Sc", "1a", 0, 0, 0], ["Fe", "1c", 0.5, 0.5, 0], ["Rh", "1b", 0, 0, 0.5], ["Rh", "1d", 0.5, 0.5, 0.5], ["Rh", "2e", 0, 0.5, 0.5], ["Rh", "2f", 0, 0.5, 0], ["Rh", "8r", 0.2529, 0.2529, 0.2542]], "relaxed_in": "r²SCAN", "before_relaxation": {"source": "a calculated one from the Alexandria database", "space_group": "P4/mmm", "cell": {"a": 5.44, "c": 7.756}, "sites": [["Sc", "1a", 0, 0, 0], ["Fe", "1c", 0.5, 0.5, 0], ["Rh", "1b", 0, 0, 0.5], ["Rh", "1d", 0.5, 0.5, 0.5], ["Rh", "2e", 0, 0.5, 0.5], ["Rh", "2f", 0, 0.5, 0], ["Rh", "8r", 0.2531, 0.2531, 0.2526]]}}, "run_times": {"relaxation_and_ground_state": ["The learned potential PET-OMat, first guess at the structure, which DFT may not use (16 atoms): 8 s on 4 vCPUs (AMD EPYC).", "r²SCAN single point (16 atoms, 36 k-points, spin-polarised): 54 s on 4 vCPUs (Intel Xeon).", "r²SCAN relaxation, 2 runs (spin-polarised): 49 s (16 atoms, 245 k-points, 5 steps) and 52 s (32 atoms, 5×5×5 k-mesh, 4 steps) on 16 vCPUs (Intel Xeon).", "r²SCAN single point, 5 runs (16 atoms, light settings): from 19 s (150 k-points) to 49 s (200 k-points, spin-polarised) on 4 vCPUs (Intel Xeon), summing to 3.0 min.", "r²SCAN single point, 8 runs (spin-polarised): from 16 s (16 atoms, 256 k-points, light settings) to 88 s (32 atoms, 360 k-points) on 16 vCPUs (Intel Xeon), summing to 6.1 min.", "r²SCAN single point with band energies (32 atoms, 360 k-points, bands at 58 k-points, spin-polarised): 1.8 min on 16 vCPUs (Intel Xeon).", "Together these used 2.8 vCPU-hours."]}}